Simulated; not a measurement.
{"formula": "La2Pd5Sn2", "space_group": "P4/mmm", "property": "electric field gradients and quadrupole couplings", "method": {"name": "r²SCAN", "program": "our DFT code", "known_error": "In our tests on 74 crystals, 83 quadrupole couplings of various elements lay typically 10% from the measured ones, and within 25% four times in five, though small ones can be far off."}, "notes": ["The gradients are for atoms at rest. Vzz is the tensor's principal value of largest size. A coupling is the size of eQVzz/h, for the isotope's tabulated quadrupole moment Q (Stone, IAEA, INDC(NDS)-0833, 2021). A site's number counts its element's sites in the structure's order.", "Spin–orbit coupling is left out, which can move the gradients at and beside Sn. In our tests it moved some heavy elements' by next to nothing, and Bi's in Bi₂Se₃ by over half."], "caution": "Some of these results are doubtful; see the notes after them.", "values": {"sites": {"La1": {"Vzz_1e21_V_per_m2": 4.72, "asymmetry": 0.0, "Vzz_axis": "along c", "isotope": "139La", "quadrupole_coupling_size_MHz": 23.5, "highest_NQR_line_MHz": 5.03}, "La2": {"Vzz_1e21_V_per_m2": -2.62, "asymmetry": 0.0, "Vzz_axis": "along c", "isotope": "139La", "quadrupole_coupling_size_MHz": 13.0, "highest_NQR_line_MHz": 2.8}, "Pd1": {"Vzz_1e21_V_per_m2": -4.42, "asymmetry": 0.0, "isotope": "105Pd", "quadrupole_coupling_size_MHz": 70.5, "highest_NQR_line_MHz": 21.2}, "Pd2": {"Vzz_1e21_V_per_m2": -7.23, "asymmetry": 0.62, "isotope": "105Pd", "quadrupole_coupling_size_MHz": 115, "highest_NQR_line_MHz": 32.5}, "Sn": {"Vzz_1e21_V_per_m2": 12.7, "asymmetry": 0.0}}}, "structure": {"cell": {"a": 4.598, "c": 9.052}, "sites": [["La", "1a", 0, 0, 0], ["La", "1b", 0, 0, 0.5], ["Pd", "1c", 0.5, 0.5, 0], ["Pd", "4i", 0, 0.5, 0.2066], ["Sn", "2h", 0.5, 0.5, 0.344]], "relaxed_in": "r²SCAN", "starting_structure": "a guess, made by putting other elements into a known structure and scaling its cell"}, "ground_state": {"method": "r²SCAN", "program": "our DFT code", "energy_above_hull_meV_per_atom": 79, "magnetic_order": "none"}, "notes_on_the_results": {"notes": ["The gradient at Pd1 and Pd2 is what is left of large parts that cancel. In our repeats of gradients over 0.3 × 10²¹ V/m² that passed our other checks, our DFT code's and VASP's sizes differed by over a quarter at 3 of 36 sites of Pd and 12 of 55 of Pt.", "At Pd1, Pd2 and Sn, a coarser mesh of k-points may change the gradient by up to a quarter, or by 0.04 × 10²¹ V/m² where it is small."]}, "run_times": {"this_property": ["Our DFT code, r²SCAN single point with electric field gradients (9 atoms, 2,028 k-points): 20 s on 16 vCPUs (Intel Xeon).", "Our DFT code, r²SCAN single point with electric field gradients (9 atoms, 968 k-points): 21 s on 4 vCPUs (AMD EPYC).", "Together these used 6.7 vCPU-minutes."]}}